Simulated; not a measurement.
{"formula": "RbK2BiCl6", "space_group": "R3", "property": "Bader charges", "method": {"name": "r²SCAN+rVV10, with Bader's analysis of the density", "program": "our DFT code", "known_error": "In our tests on over 100 crystals, our DFT code's and VASP's mean charges of an element differed by 0.01 e in the median, and by about 0.3 e at most, in perchlorates, where our DFT code's match a calculation with all the electrons."}, "notes": ["A Bader charge is not an oxidation state: in a salt it's usually smaller, and in an alloy it also counts how the atoms share the space.", "Our own script averages the atoms' charges, and gives any maximum of the density on a bond between two like atoms of a non-metal or metalloid to those atoms.", "The values leave out spin–orbit coupling.", "The remaining notes are on the crystal's structure and ground state.", "Without spin–orbit coupling, the gap in r²SCAN+rVV10 of a compound of Pb, Bi or Po can be far wider than the real one, as it is in PbTe and Bi₂Te₃.", "With spin–orbit coupling a gap in r²SCAN+rVV10 is usually too narrow, so it needn't be nearer the real one than the gap without."], "caution": "The crystal's structure or ground state is in some doubt; see the notes after the results.", "values": {"mean_charges_e": {"Rb": 0.87, "K": 0.87, "Bi": 1.77, "Cl": -0.73}, "mean_basin_volumes_Å3": {"Rb": 28.0, "K": 21.6, "Bi": 20.6, "Cl": 37.3}}, "structure": {"cell": {"a": 7.753, "c": 19.614}, "sites": [["Rb", "3a", 0, 0, 0], ["K", "3a", 0, 0, 0.2089], ["K", "3a", 0, 0, 0.7227], ["Bi", "3a", 0, 0, 0.5128], ["Cl", "9b", -0.0026, 0.7286, 0.5998], ["Cl", "9b", 0.0486, 0.3436, 0.1085]], "relaxed_in": "r²SCAN+rVV10", "starting_structure": "a calculated one from the Alexandria database"}, "ground_state": {"method": "r²SCAN+rVV10", "program": "our DFT code", "energy_above_hull_meV_per_atom": 45, "magnetic_order": "none"}, "notes_on_the_results": {"notes": ["The basins leave out 7% of the cell, where the density is under 0.001 electrons per bohr³.", "The remaining notes are on the crystal's structure and ground state.", "Another structure of this formula, one built by analogy with a form of CsK₂BiCl₆, in space group C2/c, lies 40 meV per atom below the crystal."]}, "run_times": {"this_property": ["Our DFT code, r²SCAN+rVV10 single point with Bader charges (10 atoms, 5×5×5 k-mesh): 22 s on 4 vCPUs (AMD EPYC)."]}}